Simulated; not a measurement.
{"step": "Mo(CH2CHCH2)Cp(CO)2* + O* → Mo(CH2CHCH2)Cp(CO)* + CO2*", "covered_by": "O*, 16 in the cell, or 9.1 a nm²", "abbreviations": {"Cp": "cyclopentadienyl, C5H5"}, "face": "Mo(110)", "about": "Part of a network of reactions for the thermal atomic layer deposition of Mo on itself. The slab was cut from the crystal at rev-vdW-DF2's lattice (a = 3.149 Å), and is 6.7 Å thick, with its lowest 50% of atoms held. In rev-vdW-DF2's tests of this slab with Cl, CO and an adatom, a finer k-mesh than the energies' moved an energy of adsorption by up to 0.03 eV (1.5%), a wider cell (where the site was the same) by 0.02 eV (0.8%), and more held layers by 0.02 eV (0.9%), where the percentages are of those energies' mean size. ", "method": "Plane-wave PAW DFT in our DFT code. rev-vdW-DF2 made the structures and vibrations, from starts that learned potentials proposed, and r²SCAN+rVV10, optB88-vdW and RPBE are single points on those structures. optB88-vdW is close kin to rev-vdW-DF2, so their agreement shows little. RPBE has no dispersion, so it binds large fragments too weakly, to the slab and to each other. A star marks what is adsorbed. Energies are electronic, with no zero-point energy unless they say so. PET-MAD ran with D3 dispersion. The slab is Mo100, with its lowest 50 atoms held, in a cell of 1.75 nm² by 25 Å, with a dipole correction. Its k-mesh is 2×2 shifted for structures and 3×3 for energies, which are extrapolated from a Gaussian smearing of 0.2 eV. Each energy had a search for lower electronic states. rev-vdW-DF2's also tested for a magnet, and the other methods have spin only where it found one. In a bond or a structure the slab's atoms are marked (s) and the layer's (l), and z is from the slab's highest atom under the layer alone. Atoms count as bonded within 1.22 times the sum of their covalent radii plus 0.1 Å, and hollows of different stacking aren't told apart. Wavenumbers are with the slab held still, so by the reduced mass the stretch of a bond to one of its atoms is too low, by up to about half where that atom is much the lighter. The layer is held still too, so the stretch of a heavy atom's bond to one of its light atoms can be several times too low. The layer's copies are spectators, and whatever the equation names is added to them. Every structure has that same count, which stay whole on the slab but are arranged anew, and its energy is taken against the layer alone, as its own search arranged it, which needn't be the lowest way. What is added can squeeze the spectators into the rest of a small cell, which can cost more than on a wide face at this coverage. Only a metal atom that is added, bare or in a complex, may bond to spectators, and not if one of its ligands is their like. Any other bond to one counts as another species, and so as another step. Whether such a layer would form, or last at a process's temperature, isn't tested here. Each reactant and product is at its lowest found, in a cell of its own with the whole layer. But Mo(CH2CHCH2)Cp(CO)2* was sought by landing the free molecule, so a lower form may lie behind a barrier. A path may pass through such a form, and the values still count from the given one.", "the_layer_alone_in_rev-vdW-DF2": {"copies_by_their_bonds": {"O to 3 Mo": 15, "O to 4 Mo": 1}}, "search": "The learned potential PET-MAD began 18 scans and 40 guesses with the bonds half made, tried tops in 80 further arrangements of the spectators, and refined the lowest. DFT tried 2 of its lowest paths, and a lower one may exist. Moves between sites, of the spectators too, are taken to be faster than the step.", "known_errors": ["Against 15 barriers of small molecules on Ru, Rh, Ir and NiAl, derived from measurements (three are those of functionals that match molecular beams, one of them RPBE), the mean absolute error was 0.41 eV (46% of the mean size) in rev-vdW-DF2, 0.50 (55%) in r²SCAN+rVV10, 0.35 (39%) in optB88-vdW and 0.16 (18%) in RPBE. On average rev-vdW-DF2 put the 7 from the gas 0.56 eV (77%) too low, the 5 splittings on the surface 0.29 eV (31%) too low and the 3 recombinations 0.28 eV (22%) too high. In rev-vdW-DF2, 29 differences between them of over 0.2 eV (0.87 on average) were 58% off, and 86% had the right sign. So rev-vdW-DF2 missed our pass mark (0.2 eV and 25%, with differences under 50% off and 85% right in sign). RPBE met it. Trends between faces are barely tested. No measured case had a halogen, a precursor or a large ligand, or was on Mo or a silicide.", "In all 26 whole reactions that were checked against tabulated enthalpies (of metal halides, carbonyls and RuO₄), all four methods put the way from the gaseous precursor to the film too far uphill, by a mean 1.6 to 1.9 eV a molecule (47% to 57% of the mean size). Their spread doesn't show this error, and how it's shared among the steps is unknown.", "That check is of clean faces. Among spectators only two values were checked, water's binding among O on Ru and CO's barrier to burning among O on Rh (with 0.44 of a layer, against the measured 0.5), and the mean absolute error was 0.18 eV (20% of the mean size) in rev-vdW-DF2, 0.33 (37%) in r²SCAN+rVV10, 0.18 (21%) in optB88-vdW and 0.27 (30%) in RPBE. These are too few for a pass.", "A lower arrangement may exist. A fragment that is no step's reactant has seldom had such a start.", "Of 161 random states and tops on covered faces, a search twice as long from another seed found one lower by over 0.1 eV for 29 (18%), by 1.12 eV at most, and only a higher one for 25. It found one for 1 of the 2 that had none.", "In 14 random cases with no spin in the narrower cells, VASP's r²SCAN+rVV10 gave the saddles' heights over their two ends within 0.008 eV of this program's on average (1.0% of their mean size), and 0.04 eV at worst."], "outcome": "On the lowest proposed path DFT found no saddle, and its products relaxed straight back to the reactants. The path may rise further, so the barrier is a lower bound for it. The top is no stationary point: DFT relaxed it with its reacting coordinates held where PET-MAD's path was highest, and with springs on any other bond within the adsorbate that was about to part.", "top_above_the_reactants_eV": {"covered": {"rev-vdW-DF2": 1.81, "r²SCAN+rVV10": 1.93, "optB88-vdW": 1.69, "RPBE": 1.68, "range": "0.25 eV, 14% of their mean size (0.24 eV without RPBE)"}, "clean": {"rev-vdW-DF2": 1.89, "r²SCAN+rVV10": 1.96, "optB88-vdW": 1.88, "RPBE": 1.85}}, "rates": {"about": "By transition-state theory, at kT/h over the highest in free energy of the top and the two sides, with no tunnelling, diffusion or count of equivalent paths. Where two fragments meet, a constant is per site, and is to be multiplied by both coverages. The adsorbate's atoms vibrate harmonically on a rigid slab, with imaginary modes and those under 50 cm⁻¹ raised to that, which understates the entropy of what is loosely bound. They leave out the layer's own vibrations and the entropy of its arrangements. The products apart have no energy here, so no rise to them is counted.", "°C": [200, 300, 400], "forward": {"rev-vdW-DF2_zero_point_change_to_the_top_eV": 0.01, "rev-vdW-DF2_prefactor_over_the_top_at_300_°C_per_s": "1.8e+13", "log10_rate_constant_per_s": {"rev-vdW-DF2": [-6.2, -2.8, -0.4], "r²SCAN+rVV10": [-7.5, -3.8, -1.2], "optB88-vdW": [-4.9, -1.7, 0.6], "RPBE": [-4.8, -1.6, 0.6], "range": [2.7, 2.2, 1.8], "range_without_RPBE": [2.6, 2.1, 1.8]}}}, "in_rev-vdW-DF2": {"apart": {"Mo(CH2CHCH2)Cp(CO)2*": "Mo to 4 Mo; C to 3 Mo (×3); C to 1 Mo; C to 2 Mo; O to 2 Mo (×2)", "O*": "O to 3 Mo"}, "along_the_path": {"before": {"eV_against_the_top_on_the_structures_mesh": -0.95, "parting_Mo1–C20_Å": 2.9, "forming_C20–O24_Å": 2.48, "bonded": "Mo to 4 Mo; C to 2 Mo (×3); C to 1 Mo; C to 3 Mo; O to 1 Mo; O to 3 Mo"}, "top": {"eV_against_the_top_on_the_structures_mesh": 0.0, "parting_Mo1–C20_Å": 3.56, "forming_C20–O24_Å": 1.6, "bonded": "Mo to 4 Mo; C to 2 Mo (×2); C to 1 Mo; C to 3 Mo (×2); O to 2 Mo; O to 3 Mo"}}, "at_the_top": {"bonds_to_the_slab_Å": {"Mo1–Mo(s)": [2.53, 3.1, 3.17, 3.21], "C2–Mo(s)": [2.41, 2.46], "C5–Mo(s)": [2.14], "C7–Mo(s)": [2.38, 2.38], "C20–Mo(s)": [2.16, 2.45, 2.64], "C22–Mo(s)": [2.21, 2.39, 2.41], "O23–Mo(s)": [2.15, 2.51], "O24–Mo(s)": [2.07, 2.17, 2.19]}, "own_bonds_Å": {"Mo1–C5": 2.41, "C2–C5": 1.47, "Mo1–H6": 2.08, "C5–C7": 1.49, "Mo1–C10": 2.35, "Mo1–C12": 2.36, "C10–C12": 1.42, "Mo1–C14": 2.39, "C12–C14": 1.43, "Mo1–C16": 2.4, "C14–C16": 1.42, "Mo1–C18": 2.38, "C10–C18": 1.43, "C16–C18": 1.42, "C20–O21": 1.2, "Mo1–C22": 1.98, "C22–O23": 1.31, "C20–O24": 1.6}, "bader_charge_e": -2.28, "bader_charges_e": {"Mo1": 0.98, "C2": -0.32, "C5": -0.36, "C7": -0.34, "C10": -0.14, "C12": -0.09, "C14": -0.12, "C16": -0.1, "C18": -0.12, "C20": 0.8, "O21": -1.14, "C22": -0.05, "O23": -1.08, "O24": -0.97}, "work_function_eV": {"the_layer_alone": 5.62, "with_it": 5.12}, "wavenumbers_cm-1": "267i 58 71 85 106 137 154 162 183 219 225 250 267 294 295 312 319 321 326 329 357 392 431 439 449 467 534 550 576 588 626 706 728 801 804 816 823 828 849 885 916 933 969 980 997 1005 1034 1050 1054 1067 1115 1185 1192 1205 1245 1352 1353 1371 1405 1411 1420 1680 2704 2930 2961 3008 3064 3134 3139 3155 3158 3168", "to_the_nearest_spectators_Å": ["H3–O(l) 2.08", "C22–O(l) 2.61", "O24–O(l) 2.76"], "structure_Å": "Mo1 0.00 0.00 2.12; C2 -0.55 -3.16 1.98; H3 -1.02 -4.10 2.32; H4 0.49 -3.09 2.31; C5 -1.37 -1.97 2.23; H6 -1.14 -1.39 3.16; C7 -2.83 -2.16 1.96; H8 -3.19 -3.14 2.30; H9 -3.45 -1.34 2.35; C10 0.40 0.15 4.44; H11 0.56 -0.76 5.02; C12 1.41 0.90 3.78; H13 2.47 0.69 3.77; C14 0.78 2.01 3.14; H15 1.30 2.82 2.62; C16 -0.62 1.94 3.39; H17 -1.36 2.66 3.06; C18 -0.86 0.80 4.19; H19 -1.83 0.47 4.55; C20 -3.28 1.27 1.63; O21 -3.32 0.99 2.79; C22 1.82 -0.36 1.42; O23 3.10 -0.31 1.71; O24 -4.44 2.28 1.19; Mo(s) -1.37 -1.91 0.09; Mo(s) -2.13 0.72 -0.11; Mo(s) 1.33 -1.79 -0.20; Mo(s) 0.53 0.82 -0.21; Mo(s) -0.52 -4.47 -0.11; Mo(s) -4.02 -1.95 -0.09; Mo(s) -4.82 0.60 -0.16; Mo(s) -3.01 3.22 -0.14; Mo(s) 3.24 0.77 -0.15; Mo(s) 4.04 -1.80 -0.08; Mo(s) -5.76 3.23 -0.10; O(l) -1.95 -5.46 1.04; O(l) 2.58 -2.82 0.99; O(l) -5.43 4.85 1.07"}}, "notes": ["Some of the clean face's values are from a cell of another width."], "doubts": ["Some of these results are doubtful; see the notes after them."], "notes_on_the_results": {"doubts": ["On PET-MAD 19 of 112 starts of Mo(CH2CHCH2)Cp(CO)2* on the clean face broke up, so it may split as it lands. Its state is only the lowest that stayed whole."]}, "run_times": ["a search for a fragment's layers with the learned potential PET-MAD (137 atoms): 3,365 s on 16 vCPUs (AMD EPYC).", "anneals by molecular dynamics, and relaxations with a learned potential, and not DFT (116 atoms): 121 s on one shared H100.", "relaxations with a learned potential, and not DFT (116 atoms): 2 s on one shared H100.", "rev-vdW-DF2 relaxation of a slab in our DFT code, 4 runs (116 atoms): 97 to 156 s each on 16 vCPUs (AMD EPYC).", "rev-vdW-DF2 single point on a slab in our DFT code, with a search for lower electronic states, 3 runs (116 atoms): 46 to 705 s each on 16 vCPUs (AMD EPYC).", "a search for a fragment's poses with the learned potential PET-MAD (123 atoms): 1,533 s on 16 vCPUs (AMD EPYC).", "a search for a step's saddles with the learned potential PET-MAD, 2 runs (124 to 140 atoms): 2,958 to 6,609 s each on 16 vCPUs (AMD EPYC, Intel Xeon).", "a search for a fragment's poses among spectators with the learned potential PET-MAD (139 atoms): 1,862 s on 16 vCPUs (AMD EPYC).", "rev-vdW-DF2 search for a saddle and its ends in our DFT code, with the learned potential PET-MAD choosing the steps (140 atoms): 3,387 s on 16 vCPUs (AMD EPYC).", "r²SCAN+rVV10 single point on a slab in our DFT code, with a search for lower electronic states, 2 runs (116 to 140 atoms): 399 to 435 s each on 16 vCPUs (AMD EPYC).", "optB88-vdW single point on a slab in our DFT code, with a search for lower electronic states, 2 runs (116 to 140 atoms): 96 to 229 s each on 16 vCPUs (AMD EPYC).", "RPBE single point on a slab in our DFT code, with a search for lower electronic states, 2 runs (116 to 140 atoms): 96 to 115 s each on 16 vCPUs (AMD EPYC).", "a run of our DFT code that needed more memory (140 atoms): 484 s on 16 vCPUs (Intel Xeon).", "rev-vdW-DF2 single point on a slab in our DFT code, with a search for lower electronic states (140 atoms): 393 s on 32 vCPUs (AMD EPYC).", "rev-vdW-DF2 force constants of an adsorbate by finite differences in our DFT code, 4 runs (140 atoms): 1,898 to 3,976 s each on 16 vCPUs (AMD EPYC, Intel Xeon)."]}